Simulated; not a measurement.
{"formula": "Na2Mo2O7", "space_group": "P-1", "property": "band gap", "method": {"name": "HSE06, without phonons or spin–orbit coupling, but for the values that name the coupling", "program": "dft"}, "notes": ["HSE06's band edges were sought on its k-mesh, at points where the ground state's bands lie at or near their edges, and where its own levels pointed to a narrower gap. So a place that symmetry doesn't fix is usually taken from those bands, and is only rough.", "Coordinates of k are in the reciprocal axes of the conventional cell."], "caution": "The crystal's structure or ground state is in some doubt; see the notes after the results.", "structure": {"cell": {"a": 7.16, "b": 7.209, "c": 8.175, "alpha": 64.22, "beta": 81.17, "gamma": 78.42}, "sites": [["Na", "2i", 0.1153, 0.2164, 0.3599], ["Na", "2i", 0.3184, 0.4242, 0.6533], ["Mo", "2i", 0.1563, 0.7635, 0.2255], ["Mo", "2i", 0.3535, 0.8807, 0.7635], ["O", "2i", -0.006, 0.4176, 0.7314], ["O", "2i", 0.0476, 0.9322, 0.3247], ["O", "2i", 0.2559, 0.7179, 0.7053], ["O", "2i", 0.2178, 0.9076, -0.0251], ["O", "2i", 0.3621, 0.6258, 0.3335], ["O", "2i", 0.3471, 0.1297, 0.5873], ["O", "2i", 0.4129, 0.2222, 0.1828]], "relaxed_in": "r²SCAN", "starting_structure": "a guess, made by putting other elements into another crystal's structure, and relaxing or resizing it with learned potentials"}, "values": {"band_gap_eV": 5.26, "gap_type": "indirect", "valence_top_at": "zone-boundary point k = (0.5, 0.5, 0.5)", "conduction_bottom_at": "Γ", "least_direct_gap_eV": 5.34, "least_direct_gap_at": "near k = (−0.37, 0.06, 0.33)", "band_gap_with_spin_orbit_eV": 5.26}, "ground_state": {"method": "r²SCAN", "program": "dft", "energy_above_hull_meV_per_atom": 45, "band_gap_eV": 4.17, "magnetic_order": "none"}, "notes_on_the_results": {"notes": ["Spin–orbit coupling doesn't change the gap in r²SCAN on this structure, and so is taken not to change HSE06's.", "The remaining notes are on the crystal's structure and ground state.", "The crystal's relaxation moved far from the starting structure.", "The crystal lies 45 meV per atom above another structure of this formula, one from the Materials Project in space group Cmce."], "on_the_method": {"known_error": "In our tests on 35 oxides of early transition metals to which it gave over 4 eV, HSE06's gap was always wider than the measured one, mostly an edge of absorption, by 1.0 eV on average."}}, "run_times": {"this_property": ["HSE06 single point with band energies (22 atoms, 18 k-points, bands at 8 k-points): 42 s on 16 vCPUs (Intel Xeon).", "r²SCAN+SOC single point with band energies (22 atoms, 36 k-points, with a search for the band edges over many further k-points): 26 s on 16 vCPUs (Intel Xeon).", "Together these used 18 vCPU-minutes.", "Of these, the runs added for a study of the band edges with spin–orbit coupling (methods run: r²SCAN+SOC) used 6.9 vCPU-minutes.", "A calculation may also rest on runs that weren't added for it."]}}